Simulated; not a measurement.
{"formula": "KTlGeS3", "space_group": "C2/m", "property": "orbital make-up of the electronic states", "method": {"name": "r²SCAN+rVV10, with Löwdin's projections of the states", "program": "our DFT code", "known_error": "In our tests on 61 crystals, our DFT code and VASP agreed within 0.05 eV on a centre and 1 point on a share nine times in ten, but another choice of orbitals often changes a share by 10 to 60% of itself, and typically moves a centre by 0.1 eV, or by 0.3 for an early metal's d and 0.7 for a metal's p."}, "notes": ["Our DFT code projects the states on free atoms' orbitals, made orthogonal by Löwdin's method, and our own script averages over energy, so counts and shares are approximate.", "A shell's centre is the mean energy of the middle 80% of its filled states, over all its element's atoms, and its marks are the means around their 10% and 90% points. Its count includes its share of the bonds, so a formally empty shell has one too.", "Energies are from the valence-band top, and states are counted down to −17 eV. A shell may have gaps between its marks, so its centre is a mean and needn't be a level. Weight in a distant band can pull a mark far out, and the centre too.", "The shares of the highest filled and the lowest empty state are means over any states that are degenerate with them. Those within 0.3 eV can differ, since a flatter band nearby can outweigh that state.", "The rest of the states lies in shells that aren't named, such as most elements' outer s, or in no orbital, as between the atoms. Most metals' empty p shells aren't projected on, so their neighbours' counts and shares take in part of that weight.", "These states are calculated without spin–orbit coupling, which would split Tl 6p.", "The remaining notes are on the crystal's structure and ground state.", "The gap in r²SCAN+rVV10 is typically 20 to 30% too narrow, by our tests."], "values": {"filled_shells": {"K 3p": {"electrons_per_atom": 6.0, "centre_eV": -13.25, "lower_mark_eV": -13.4, "upper_mark_eV": -13.0}, "Tl 6s": {"electrons_per_atom": 1.9, "centre_eV": -3.87, "lower_mark_eV": -5.5, "upper_mark_eV": -0.5}, "Tl 6p": {"electrons_per_atom": 0.9, "centre_eV": null, "lower_mark_eV": null, "upper_mark_eV": -0.8}, "Ge 4s": {"electrons_per_atom": 1.2, "centre_eV": -9.94, "lower_mark_eV": -14.7, "upper_mark_eV": -6.3}, "Ge 4p": {"electrons_per_atom": 2.2, "centre_eV": null, "lower_mark_eV": null, "upper_mark_eV": -2.6}, "S 3p": {"electrons_per_atom": 4.7, "centre_eV": -2.1, "lower_mark_eV": -5.4, "upper_mark_eV": -0.7}}, "shares_within_0.3_eV_of_the_valence_band_top_percent": {"S 3p": 68, "Tl 6s": 24, "Tl 6p": 4, "Ge 4p": 1, "the rest": 3}, "shares_within_0.3_eV_of_the_conduction_band_bottom_percent": {"S 3p": 36, "Ge 4s": 25, "Tl 6p": 21, "Ge 4p": 6, "Tl 6s": 1, "the rest": 11}, "shares_of_the_highest_filled_state_percent": {"S 3p": 67, "Tl 6s": 26, "Tl 6p": 3, "Ge 4s": 1, "the rest": 2}, "shares_of_the_lowest_empty_state_percent": {"S 3p": 34, "Ge 4s": 25, "Tl 6p": 23, "Ge 4p": 6, "Tl 6s": 1, "the rest": 11}}, "structure": {"cell": {"a": 12.674, "b": 6.643, "c": 9.235, "beta": 123.27}, "sites": [["K", "4i", 0.2, 0, 0.8241], ["Tl", "4i", 0.4009, 0, 0.6109], ["Ge", "4i", 0.1161, 0, 0.1879], ["S", "4g", 0, 0.2523, 0], ["S", "4i", 0.1063, 0, 0.4147], ["S", "4i", 0.3045, 0, 0.235]], "relaxed_in": "r²SCAN+rVV10", "starting_structure": "a calculated one, made by putting other elements into a structure from the Materials Project or the Crystallography Open Database and relaxing it with the learned potential PET-OMat"}, "ground_state": {"method": "r²SCAN+rVV10", "program": "our DFT code", "energy_above_hull_meV_per_atom": 0, "magnetic_order": "none"}, "notes_on_the_results": {"notes": ["Part of Tl 6p lies far down, among the s bands, which pull its lower mark down to −12.9 eV, and can pull its centre too, which comes out at −3.90 eV, so neither is given as a value.", "Part of Ge 4p lies far down, among the s bands, which pull its lower mark down to −12.7 eV, and can pull its centre too, which comes out at −6.34 eV, so neither is given as a value.", "The highest energy at which K 3p holds most of the states is −13.15 eV, and the next band begins 0.05 eV above that."]}, "run_times": {"this_property": ["Our DFT code, r²SCAN+rVV10 single point with density of states (12 atoms, 5×5×5 k-mesh, 10×10×10 k-mesh for the density of states): 1.7 min on 16 vCPUs (Intel Xeon)."]}}